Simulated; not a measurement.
{"formula": "Ca3Ga2Si3O12", "space_group": "Ia-3d", "property": "electric field gradients and quadrupole couplings", "method": {"name": "r²SCAN", "program": "dft", "known_error": "In our tests on 74 crystals, 83 quadrupole couplings of various elements lay typically 10% from the measured ones, and within 25% four times in five, though small ones can be far off."}, "notes": ["The gradients are for atoms at rest. Vzz is the tensor's principal value of largest size. A coupling is the size of eQVzz/h, for the isotope's tabulated quadrupole moment Q (Stone, IAEA, INDC(NDS)-0833, 2021).", "The remaining notes are on the crystal's structure and ground state.", "The gap in r²SCAN is typically 20 to 30% too narrow, by our tests."], "values": {"sites": {"Ca": {"Vzz_1e21_V_per_m2": -3.49, "asymmetry": 0.19, "isotope": "43Ca", "quadrupole_coupling_size_MHz": 3.45, "highest_NQR_line_MHz": 0.736}, "Ga": {"Vzz_1e21_V_per_m2": 2.64, "asymmetry": 0.0, "Vzz_axis": "along ⟨111⟩", "isotope": "69Ga", "quadrupole_coupling_size_MHz": 10.9, "highest_NQR_line_MHz": 5.45}, "Si": {"Vzz_1e21_V_per_m2": -1.48, "asymmetry": 0.0}, "O": {"Vzz_1e21_V_per_m2": 7.55, "asymmetry": 0.47, "isotope": "17O", "quadrupole_coupling_size_MHz": 4.67, "highest_NQR_line_MHz": 1.35}}}, "structure": {"cell": {"a": 11.982}, "sites": [["Ca", "24c", 0.125, 0, 0.25], ["Ga", "16a", 0, 0, 0], ["Si", "24d", 0.375, 0, 0.25], ["O", "96h", 0.0388, 0.0477, 0.6542]], "relaxed_in": "r²SCAN", "starting_structure": "a calculated one from the Materials Project"}, "ground_state": {"method": "r²SCAN", "program": "dft", "energy_above_hull_meV_per_atom": 0, "magnetic_order": "none"}, "notes_on_the_results": {"notes": ["Among the atoms of Ga, Vzz lies along 4 different directions.", "By Löwdin's projections, Ga's p orbital along the axis of Vzz holds 0.43 electrons, and the two across it 0.44 each on average. These counts move charge from anions to cations, so they compare only between sites with like neighbours, and to about 0.03 electron. In our tests an imbalance of under 0.2 electron followed the gradient poorly."]}, "run_times": {"this_property": ["r²SCAN single point with electric field gradients (80 atoms, 4×4×4 k-mesh): 20 s on 16 vCPUs (AMD EPYC).", "r²SCAN single point (80 atoms, 4×4×4 k-mesh): 31 s on 16 vCPUs (AMD EPYC).", "Together these used 14 vCPU-minutes."]}}